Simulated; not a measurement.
{"material": "amorphous La₅₄Ta₄₆ oxide", "family": "optical oxide films and glasses", "design": {"base": "La", "second": "Ta", "second_percent": 46, "third": null, "third_percent": 0, "fourth": null, "fourth_percent": 0}, "nominal_atomic_percent": {"La": 18.24, "O": 66.22, "Ta": 15.54}, "method": "One cell of this glass, which learned potentials quenched from the melt and DFT then relaxed. One cell's values scatter about the glass's. Springs kept the hot anions from pairing. So fast a quench leaves more disorder than a real glass has, and the composition may really crystallise or unmix. VASP then calculated the cells in r²SCAN+rVV10 at one k-point, without spin. A cell counts as relaxed if no force is over 0.15 eV/Å. A learned potential proposes how the ions follow a strain or a field, and directions in which it slides are pinned. That can leave one cell's modulus a fifth too high. The moduli are Voigt's averages, an upper bound. Neighbours are counted within 1.32 times the cation's usual distance to its three nearest anions, and their means are over the cations. The mean bond length averages each kind of bond's median. The formation energy is from the elements' crystals and molecules, whose runs had their own cutoff and k-meshes, with no correction. The electrons' responses are plain r²SCAN's. The spectrum is of independent electrons on a finer mesh, with the empty bands raised by HSE06's shift. Tauc's line is fitted where α is 30,000 to 200,000 per cm, and no gap is given where it ends well below the cells' lowest transitions. The index is at 633 nm, from ε∞ in a finite field, with that spectrum's dispersion.", "check_against_measurements": {"summary": "Against measurements on dense films and bulk glasses of oxides and oxynitrides, this method's mean error, and its root-mean-square error in a change, were: density 1% low and 5% (45 cases); Young's modulus 18% low and 21% (29 cases); index 1% high and 3% (34 cases); dielectric constant κ 3% low and 37% (76 cases); Tauc gap 13% low and 23% (31 cases, and 1 with no value). Over amorphous materials of all sorts, they were 1% high and 2% for 50 bond lengths, and 1% high and 13% for 53 coordination numbers. No formation energy or thermal conductivity was compared.", "properties": {"density": {"bar": "met", "least_change_taken_as_resolved": "12%"}, "Young's modulus": {"bar": "missed, with an error in a change of 21% (23% among films), against a bar of 11% and 64% for predicting no change", "least_change_taken_as_resolved": "26%"}, "refractive index": {"bar": "missed, with an error in a change of 4.1% among films, against a bar of 3.5% and 19% for predicting no change", "least_change_taken_as_resolved": "7%"}, "dielectric constant κ": {"bar": "missed, with an error in a change of 37% (45% among films), against a bar of 15% and 90% for predicting no change", "least_change_taken_as_resolved": "57%"}, "Tauc gap": {"bar": "missed, with an error in a change of 23%, against a bar of 9% and 39% for predicting no change", "least_change_taken_as_resolved": "26%"}, "mean bond length": {"bar": "missed, with an error in a change of 2.7% among films, against a bar of 2% and 22% for predicting no change", "least_change_taken_as_resolved": "4%"}, "mean coordination number": {"bar": "missed, with an error in a change of 13% (15% among films), against a bar of 10% and 69% for predicting no change", "least_change_taken_as_resolved": "17%"}}}, "known_limit": "In the comparison with measurements, five of nine films with much La or Zr had a calculated κ of 1.6 to 1.8 times the measured one, though two of LaLuO₃ had a third too little. So a rise in κ that comes from adding either may not be real.", "atoms_in_the_cell": {"La": 18, "O": 67, "Ta": 16}, "density_g_per_cm3": 7.271, "youngs_modulus_gpa": 94.449, "mean_coordination": 6.676, "mean_bond_length_angstrom": 2.294, "formation_energy_ev_per_atom": -3.506, "static_dielectric_constant": 22.076, "refractive_index": 2.085, "tauc_gap_ev": 5.099, "bulk_modulus_gpa": 84.847, "shear_modulus_gpa": 35.927, "electronic_dielectric_constant": 4.201, "hse06_gap_between_levels_at_gamma_ev": 5.285, "failures": [], "structure_from_the_learned_potential": {"cubic_cell_side_angstrom": 11.443, "positions_angstrom": {"La": [[7.284, 4.449, 9.866], [5.177, 5.687, 1.784], [1.65, 7.777, 6.882], [3.139, 3.843, 10.314], [8.157, 0.442, 8.735], [8.655, 7.76, 7.302], [11.105, 5.285, 4.052], [2.576, 11.324, 6.074], [9.445, 6.775, 1.069], [6.562, 1.849, 0.99], [9.693, 1.311, 4.073], [11.244, 9.374, 3.622], [2.186, 3.719, 6.343], [11.131, 5.412, 9.234], [5.041, 9.73, 0.287], [1.386, 0.224, 0.874], [5.827, 2.478, 6.109], [1.728, 7.076, 0.958]], "O": [[7.666, 7.812, 4.508], [1.478, 3.768, 8.788], [4.896, 0.321, 1.721], [0.967, 5.72, 6.062], [3.032, 4.794, 1.157], [0.396, 9.945, 10.414], [4.285, 2.739, 8.31], [10.461, 8.964, 5.981], [9.475, 4.692, 11.244], [8.817, 7.523, 9.858], [5.804, 5.82, 4.097], [2.914, 10.394, 11.117], [2.028, 9.364, 2.273], [4.142, 1.776, 10.96], [8.9, 5.309, 8.199], [1.839, 9.076, 4.907], [4.23, 9.603, 6.719], [3.654, 1.792, 5.193], [0.068, 11.395, 5.215], [3.754, 10.748, 4.047], [10.122, 3.326, 5.18], [8.885, 9.598, 3.011], [8.239, 0.83, 2.348], [1.442, 0.878, 9.849], [7.512, 4.053, 5.39], [11.128, 7.567, 8.4], [2.573, 8.537, 9.077], [11.17, 7.302, 2.704], [2.307, 6.11, 10.076], [6.534, 4.161, 0.601], [11.24, 7.184, 10.996], [5.257, 8.953, 3.025], [3.274, 7.111, 2.705], [3.811, 7.496, 5.138], [9.302, 5.878, 5.733], [1.706, 3.97, 3.82], [6.631, 6.474, 6.566], [1.037, 10.261, 7.643], [10.919, 2.699, 10.371], [5.894, 11.014, 9.907], [3.6, 11.304, 8.621], [1.328, 2.775, 0.782], [10.507, 0.762, 8.22], [8.734, 5.465, 3.088], [3.832, 6.565, 7.638], [4.374, 3.019, 2.571], [5.174, 8.548, 9.338], [9.682, 9.798, 8.485], [10.751, 11.244, 2.013], [9.633, 9.227, 0.296], [4.117, 7.474, 0.098], [10.682, 3.464, 7.729], [6.617, 2.152, 9.914], [2.399, 1.379, 2.682], [7.125, 10.026, 1.333], [9.016, 0.084, 6.18], [1.429, 1.698, 7.135], [7.113, 9.576, 7.567], [0.173, 5.092, 1.405], [4.388, 4.46, 5.94], [10.19, 2.776, 2.158], [7.947, 2.776, 7.611], [5.894, 0.551, 7.583], [8.576, 0.433, 11.164], [6.063, 1.394, 4.043], [7.132, 7.318, 1.733], [5.042, 5.465, 9.86]], "Ta": [[2.499, 3.3, 2.302], [8.962, 10.854, 1.231], [4.923, 1.298, 9.341], [10.351, 8.628, 9.945], [4.35, 1.019, 3.413], [3.958, 7.022, 9.659], [7.686, 5.8, 4.567], [0.394, 2.017, 8.713], [9.127, 3.986, 6.756], [10.84, 3.555, 0.666], [7.141, 8.743, 2.9], [3.295, 8.767, 3.631], [5.404, 10.019, 8.055], [4.862, 6.251, 6.03], [2.001, 10.31, 9.423], [10.584, 10.701, 6.762]]}}, "structure_relaxed_by_dft": {"cubic_cell_side_angstrom": 11.388, "positions_angstrom": {"La": [[7.228, 4.378, 9.774], [5.198, 5.834, 1.721], [1.556, 7.707, 6.823], [3.148, 3.814, 10.32], [8.104, 0.418, 8.622], [8.626, 7.71, 7.287], [11.025, 5.126, 4.024], [2.513, 11.273, 6.049], [9.351, 6.676, 1.066], [6.375, 1.939, 1.062], [9.557, 1.272, 4.03], [11.13, 9.312, 3.563], [2.225, 3.725, 6.391], [11.102, 5.387, 9.238], [5.129, 9.624, 0.215], [1.532, 0.21, 0.92], [5.831, 2.441, 6.056], [1.73, 7.099, 0.909]], "O": [[7.773, 7.797, 4.416], [1.461, 3.72, 8.808], [4.736, 0.246, 1.696], [0.865, 5.611, 6.146], [3.101, 4.796, 1.18], [0.387, 9.862, 10.413], [4.281, 2.729, 8.287], [10.398, 8.894, 5.943], [9.414, 4.561, 11.236], [8.663, 7.566, 9.907], [5.755, 5.857, 4.059], [2.952, 10.219, 11.044], [1.965, 9.338, 2.266], [4.065, 1.7, 10.906], [8.831, 5.324, 8.196], [1.759, 9.037, 4.871], [4.184, 9.51, 6.583], [3.693, 1.756, 5.189], [0.027, 11.337, 5.16], [3.691, 10.676, 4.048], [10.073, 3.223, 5.266], [8.783, 9.974, 3.191], [8.336, 1.14, 2.02], [1.471, 0.813, 9.805], [7.475, 4.037, 5.368], [10.998, 7.536, 8.409], [2.529, 8.448, 8.98], [11.038, 7.191, 2.746], [2.267, 6.057, 10.021], [6.437, 4.206, 0.572], [11.146, 7.153, 10.945], [5.27, 8.951, 3.137], [3.314, 7.148, 2.6], [3.629, 7.371, 5.061], [9.266, 5.809, 5.706], [1.801, 4.051, 3.856], [6.581, 6.506, 6.486], [0.999, 10.188, 7.603], [10.914, 2.556, 10.444], [5.876, 10.893, 9.783], [3.57, 11.19, 8.539], [1.41, 2.763, 0.815], [10.471, 0.722, 8.17], [8.615, 5.369, 3.044], [3.727, 6.465, 7.547], [4.425, 2.94, 2.553], [5.16, 8.445, 9.174], [9.616, 9.74, 8.445], [10.776, 11.265, 1.956], [9.627, 9.11, 0.496], [4.14, 7.431, 0.03], [10.547, 3.409, 7.843], [6.561, 2.068, 9.94], [2.387, 1.412, 2.783], [7.128, 10.161, 1.351], [8.93, 0.104, 6.162], [1.405, 1.707, 7.113], [7.081, 9.525, 7.397], [0.263, 5.1, 1.23], [4.431, 4.41, 5.892], [10.406, 2.958, 2.446], [7.823, 2.815, 7.638], [5.826, 0.537, 7.502], [8.811, 0.216, 10.862], [6.103, 1.308, 3.965], [7.134, 7.506, 1.695], [5.004, 5.404, 9.733]], "Ta": [[2.548, 3.323, 2.331], [8.994, 10.887, 1.154], [4.881, 1.247, 9.285], [10.236, 8.621, 9.97], [4.329, 0.978, 3.415], [3.916, 6.961, 9.528], [7.637, 5.805, 4.544], [0.372, 1.988, 8.724], [9.065, 3.975, 6.758], [10.833, 3.505, 0.739], [7.147, 8.895, 2.951], [3.25, 8.748, 3.635], [5.37, 9.933, 7.917], [4.811, 6.221, 5.942], [1.974, 10.232, 9.383], [10.516, 10.64, 6.716]]}}, "run_times": ["melt and quench on the learned potential PET-MAD-S 1.6 (with VASP's single points, to correct its pressure), 6 runs (100 to 101 atoms): 8,736 to 13,187 s each on 4 vCPUs (AMD EPYC).", "r²SCAN+rVV10 relaxation in VASP, 6 runs (100 to 101 atoms): 707 to 5,110 s each on 16 vCPUs (AMD EPYC, Intel Xeon).", "r²SCAN response to a field in VASP, 4 runs (100 to 101 atoms): 2,186 to 6,195 s each on 16 vCPUs (AMD EPYC, Intel Xeon).", "r²SCAN+rVV10 force constants in VASP, 4 runs (100 to 101 atoms): 1,415 to 3,190 s each on 16 vCPUs (AMD EPYC).", "r²SCAN+rVV10 elastic constants in VASP, 6 runs (100 to 101 atoms): 1,741 to 4,252 s each on 16 vCPUs (AMD EPYC).", "HSE06 levels in VASP, 4 runs (100 to 101 atoms): 539 to 683 s each on 16 vCPUs (AMD EPYC).", "r²SCAN optical spectrum in VASP, 4 runs (100 to 101 atoms): 830 to 1,655 s each on 16 vCPUs (AMD EPYC)."]}